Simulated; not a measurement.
{"formula": "YScRuRh", "space_group": "P4mm", "property": "Mössbauer parameters", "of": {"nucleus": "99Ru"}, "method": {"name": "r²SCAN", "program": "dft", "known_error": "In our tests its isomer shifts missed 11 measured ones by 0.06 mm/s on average, of a range of 1.9."}, "notes": ["The parameters are for atoms at rest. Velocities are for the γ ray of 89.4 keV. The coupling is eQVzz, for the excited level's tabulated quadrupole moment Q of +231 mb (Stone, IAEA, INDC(NDS)-0833, 2021).", "The isomer shift is against Ru metal, from the density at the nucleus by a straight line that is fitted to the measured shifts of 11 sites. Four of those are complex ions, which we calculated in salts of our own choice. We haven't compared this nucleus's calculated couplings with measured ones."], "structure": {"cell": {"a": 3.302, "c": 6.607}, "sites": [["Y", "1a", 0, 0, 0], ["Sc", "1a", 0, 0, 0.4915], ["Ru", "1b", 0.5, 0.5, 0.2635], ["Rh", "1b", 0.5, 0.5, 0.7309]], "relaxed_in": "r²SCAN", "starting_structure": "a calculated one from the Alexandria database"}, "values": {"sites": {"Ru": {"isomer_shift_mm_per_s": -0.15, "quadrupole_coupling_mm_per_s": 0.19, "Vzz_1e21_V_per_m2": 2.41, "asymmetry": 0, "Vzz_axis": "along c (towards a neighbouring Rh)"}}}, "ground_state": {"method": "r²SCAN", "program": "dft", "energy_above_hull_meV_per_atom": 29, "magnetic_order": "none"}, "notes_on_the_results": {"notes": ["By Löwdin's projections, Ru's d orbitals hold 7.59 electrons, and dxy + dx²−y² − (dxz + dyz)/2 − dz² is −0.02, with z along the axis of Vzz. These counts move charge from anions to cations, so they compare only between sites with like neighbours, and to about 0.03 electron. A positive imbalance makes Vzz more positive, but uneven p orbitals, which aren't counted, often outweigh it."]}, "run_times": {"this_property": ["r²SCAN single point with electric field gradients (4 atoms, 13,824 k-points): 22 s on 16 vCPUs (AMD EPYC).", "r²SCAN single point with electric field gradients (4 atoms, 5,408 k-points): 40 s on 4 vCPUs (AMD EPYC).", "r²SCAN single point (4 atoms, 2,744 k-points): 31 s on 4 vCPUs (AMD EPYC).", "Together these used 11 vCPU-minutes."]}}